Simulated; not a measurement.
{"formula": "PdGe3Te4", "space_group": "Imm2", "property": "Bader charges", "method": {"name": "r²SCAN+rVV10, with Bader's analysis of the density", "program": "our DFT code", "known_error": "In our tests on over 100 crystals, our DFT code's and VASP's mean charges of an element differed by 0.01 e in the median, and by about 0.3 e at most, in perchlorates, where our DFT code's match a calculation with all the electrons."}, "notes": ["A Bader charge is not an oxidation state: in a salt it's usually smaller, and in an alloy it also counts how the atoms share the space.", "Our own script averages the atoms' charges, and gives any maximum of the density on a bond between two like atoms of a non-metal or metalloid to those atoms.", "Electrons between the atoms, as in an electride, count as an atom's unless the density has a maximum there.", "The values leave out spin–orbit coupling."], "values": {"mean_charges_e": {"Pd": -0.09, "Ge": 0.38, "Te": -0.26}, "mean_basin_volumes_Å3": {"Pd": 20.0, "Ge": 19.2, "Te": 29.5}}, "structure": {"cell": {"a": 5.809, "b": 11.529, "c": 5.841}, "sites": [["Pd", "2a", 0, 0, 0], ["Ge", "2b", 0, 0.5, 0.0154], ["Ge", "4d", 0, 0.2499, 0.5208], ["Te", "2a", 0, 0, 0.495], ["Te", "2b", 0, 0.5, 0.4931], ["Te", "4d", 0, 0.2394, 0.9942]], "relaxed_in": "r²SCAN+rVV10", "starting_structure": "a calculated one from the Alexandria database"}, "ground_state": {"method": "r²SCAN+rVV10", "program": "our DFT code", "energy_above_hull_meV_per_atom": 92, "magnetic_order": "none"}, "repeats": [{"of": "Bader's analysis", "report": ["The program critic2 divided VASP's r²SCAN+rVV10 density of our DFT code's structure among the atoms by Bader's method.", "Bader charges, in e, as each element's mean: Pd −0.11, Ge +0.38 and Te −0.26."]}], "run_times": {"this_property": ["Our DFT code, r²SCAN+rVV10 single point with Bader charges (8 atoms, 432 k-points): 76 s on 4 vCPUs (Intel Xeon)."]}}